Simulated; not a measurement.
{"material": "amorphous SiO₂/largely crystalline HfO₂ with an oxide layer of 50% Li and 50% Nb", "family": "dipole layers between amorphous silica and largely crystalline hafnia", "design": {"dopant": "Li", "codopant": "Nb", "share": 50}, "added_cations_1e14_per_cm2": {"Li": 3.63, "Nb": 3.63}, "method": "Learned potentials made this structure. NEP89 quenched the two films, and PET-MAD relaxed them, and then, with every mass set to 25 u, melted the middle of the stack at 5000 K, held it at 3200 K for 4.5 ps, cooled it to 1400 K in 9 ps and then to 100 K, and relaxed it. r²SCAN at 500 eV (PAW, Γ point, dipole correction) then relaxed it for up to 12 steps, towards 0.12 eV/Å. Atoms tagged 0 stayed where the potentials put them, and those tagged 2 moved as one body. The undoped stacks' and crystalline oxides' values were calculated beforehand in the DFT code, with the same PAW files. A threshold shift is the vacuum step of a blank, which is the same stack with a layer of HfO₂, less this stack's.", "check_against_measurements": "This method missed its check: for six elements, differences between mean shifts were 0.32 V off, where 0.25 was allowed and predicting no change gives 0.44. That supports a large change's direction, and not its size. The other quantities are unchecked. No measured shift was compared for Li. No measured shift was compared for Nb.", "limits": "There is no silicon channel, gate metal or fixed charge, and the layer was put at the interface by hand. The potentials have no explicit long-range electrostatics. PET-MAD's energies favour large dipoles more than r²SCAN's do, so it probably exaggerates differences between layers. The slab's free faces can set its gap. The melt's height is fixed by an assumed volume for each oxide, which the added thickness mostly repeats.", "note": "This is one small glass. Its step scatters from glass to glass by 0.6 to 1.2 V, depending on the layer, so only the mean of many is a prediction. A state's shares are as the DFT code divides it among the atoms, and another division would give other shares.", "zero_of_the_shifts": "The blank only adds HfO₂ to HfO₂, which should shift nothing, yet its vacuum step lies 0.26 ± 0.05 V from that of the stack with no layer, for an unknown cause. So the zero of these shifts is unsure by about that much, and those from the blank were mostly more negative than the measured ones.", "threshold_shift_of_all_cells_V": {"mean": -0.575, "standard_error": 0.079, "cells": 125, "mean_from_the_stack_with_no_layer": -0.315}, "r2SCAN": {"vacuum_step_hafnia_less_silica_eV": 0.31, "slab_gap_eV": 2.433, "highest_filled_state_shares": {"O": 0.95, "Si": 0.0, "Hf": 0.04, "Nb": 0.0, "Li": 0.0}, "lowest_empty_state_shares": {"O": 0.3, "Si": 0.0, "Hf": 0.05, "Nb": 0.65, "Li": 0.0}, "threshold_shift_V": -1.859, "largest_force_left_eV_per_angstrom": 0.096, "dopants": {"Li": {"effective_coordination_number": 3.1, "oxygen_bond_angstrom": 1.934, "share_of_its_oxygens_on_Si": 0.55, "share_of_its_oxygens_on_Hf": 0.45}, "Nb": {"effective_coordination_number": 5.22, "oxygen_bond_angstrom": 1.96, "share_of_its_oxygens_on_Si": 0.24, "share_of_its_oxygens_on_Hf": 0.86}}, "Si_O_Si_bridges": 41, "oxygens_on_one_Si": 14, "O_O_bonds": 0}, "structure_from_the_learned_potentials": {"cell_angstrom": [10.5, 10.5, 29.0], "elements": "O O Si O O O O O O O Si O O O Si Si O O Si Si O O Si Si O O Si O Si Si O Si Si Si Si Si O Si Si O Si O Si O O O O O Si O O O O O O Si O O O O O O O Si O O Si O O O O O Hf O O Hf O O O O O Hf Hf Hf O Hf O O O O Hf O O O Hf O O Hf Hf O O O O O O O Hf O O O Hf Hf Hf O O O O O O O O Hf O O O Hf Hf Hf O Hf O Hf O O Hf O O O O Hf Hf Hf O O O O Nb Li O O O O O O O Nb Nb Nb Li O Li O Li O", "tags": "01011101001011010000100101111100011100000000010100001111011111011111100021121221221111222221221111221121121221112112212122112112122221121122122111111111111111111111", "positions_angstrom": [[8.918, 8.432, 8.561], [3.446, 10.454, 12.808], [9.775, 1.052, 7.327], [7.384, 10.126, 10.773], [9.85, 8.781, 11.164], [5.195, 0.935, 11.185], [4.837, 8.443, 8.159], [8.098, 5.294, 14.243], [6.283, 1.078, 8.775], [0.777, 1.049, 6.74], [6.892, 8.764, 11.554], [5.702, 6.305, 5.73], [10.039, 6.516, 10.069], [4.596, 6.493, 10.069], [7.134, 6.383, 6.603], [3.523, 0.674, 14.303], [3.78, 4.45, 5.475], [2.109, 9.531, 5.615], [1.842, 8.138, 6.456], [5.511, 2.351, 8.129], [4.087, 7.61, 17.419], [2.535, 3.349, 7.429], [4.111, 5.93, 6.126], [8.572, 3.434, 10.607], [6.579, 3.515, 7.906], [3.39, 2.309, 14.119], [0.333, 1.575, 10.166], [0.895, 9.263, 13.305], [10.398, 9.892, 12.226], [9.082, 7.764, 10.038], [4.159, 5.885, 7.75], [8.142, 3.76, 7.628], [2.794, 3.078, 8.998], [9.152, 1.387, 14.106], [1.89, 5.808, 12.942], [7.658, 4.068, 13.233], [8.94, 2.442, 7.028], [2.239, 0.499, 6.313], [9.228, 8.556, 6.97], [8.087, 7.658, 6.201], [5.133, 6.892, 8.593], [8.111, 5.044, 6.603], [3.501, 2.99, 6.164], [4.367, 2.756, 9.198], [4.866, 2.257, 6.655], [10.101, 2.886, 10.817], [2.849, 6.98, 5.807], [6.108, 3.885, 13.575], [3.508, 9.333, 8.488], [3.264, 0.193, 7.594], [6.653, 6.576, 8.145], [2.259, 8.384, 8.025], [7.56, 7.592, 10.656], [2.259, 6.316, 11.41], [0.194, 1.779, 14.358], [4.27, 10.113, 11.449], [0.204, 7.961, 6.513], [2.556, 4.534, 9.725], [7.497, 2.244, 10.722], [3.238, 8.369, 15.338], [5.267, 8.832, 11.611], [0.626, 0.516, 11.318], [8.663, 4.085, 9.139], [6.598, 0.964, 10.372], [3.425, 9.763, 10.07], [8.135, 4.497, 11.738], [3.507, 5.47, 10.713], [1.778, 2.026, 9.611], [8.415, 2.678, 13.528], [9.102, 10.183, 6.718], [2.8, 1.732, 5.382], [9.939, 0.973, 8.947], [10.481, 7.921, 23.191], [3.207, 6.248, 13.804], [1.42, 2.74, 16.72], [6.98, 2.673, 23.194], [2.212, 2.481, 19.053], [1.734, 3.966, 23.566], [3.481, 1.198, 21.804], [8.65, 10.492, 20.006], [10.479, 9.172, 21.608], [3.481, 2.672, 23.192], [1.649, 0.9, 17.57], [9.929, 6.261, 14.977], [2.823, 4.489, 15.456], [4.161, 4.244, 13.788], [8.731, 1.527, 23.618], [3.481, 6.449, 21.806], [6.982, 6.448, 21.805], [8.729, 9.216, 23.566], [8.731, 5.336, 22.093], [0.024, 4.367, 15.123], [10.482, 6.45, 21.802], [1.73, 1.525, 23.616], [7.9, 9.23, 14.837], [5.199, 5.316, 19.985], [5.555, 7.918, 19.456], [10.376, 9.697, 19.276], [3.481, 7.922, 23.193], [5.23, 1.526, 23.617], [9.654, 8.32, 15.132], [4.229, 4.591, 11.818], [10.48, 1.199, 21.805], [2.237, 0.332, 15.329], [3.23, 5.447, 17.712], [5.231, 6.776, 23.618], [1.283, 8.946, 15.298], [6.98, 9.171, 21.609], [10.48, 3.923, 21.611], [8.391, 5.145, 20.01], [3.973, 6.653, 19.344], [4.937, 9.44, 16.651], [6.982, 7.921, 23.193], [2.095, 5.63, 19.937], [5.202, 2.808, 19.282], [5.227, 3.967, 23.566], [8.727, 3.968, 23.568], [0.92, 9.446, 17.253], [6.981, 1.199, 21.806], [1.716, 10.435, 19.816], [8.733, 6.775, 23.618], [5.231, 0.086, 22.093], [7.827, 2.663, 18.807], [10.286, 0.935, 18.301], [3.48, 3.922, 21.608], [1.719, 4.369, 18.469], [6.862, 9.362, 19.462], [1.73, 0.086, 22.09], [3.662, 0.403, 17.824], [5.23, 5.336, 22.093], [5.23, 9.216, 23.566], [8.729, 0.087, 22.093], [6.98, 3.921, 21.61], [8.923, 8.142, 18.888], [3.872, 1.406, 19.566], [1.729, 9.216, 23.564], [6.897, 5.232, 17.966], [5.335, 0.11, 20.055], [3.481, 9.17, 21.608], [10.481, 2.672, 23.194], [8.858, 6.197, 18.432], [1.73, 5.336, 22.093], [1.73, 6.776, 23.618], [6.498, 10.202, 17.682], [9.168, 0.136, 13.034], [1.296, 6.835, 15.812], [6.76, 3.898, 19.51], [7.49, 1.503, 17.089], [5.099, 5.556, 15.435], [6.419, 8.423, 15.757], [8.334, 0.676, 15.327], [7.404, 8.64, 13.062], [4.853, 0.211, 15.082], [7.074, 3.33, 16.121], [1.883, 4.186, 13.082], [6.889, 5.05, 15.996], [1.39, 3.209, 14.888], [3.277, 6.484, 15.952], [0.587, 5.117, 9.858], [8.475, 6.259, 16.423], [9.309, 1.87, 19.556], [0.435, 6.441, 13.195], [0.572, 7.312, 11.423], [10.497, 5.206, 18.05]]}, "structure_after_r2SCAN": {"cell_angstrom": [10.5, 10.5, 29.0], "elements": "O O Si O O O O O O O Si O O O Si Si O O Si Si O O Si Si O O Si O Si Si O Si Si Si Si Si O Si Si O Si O Si O O O O O Si O O O O O O Si O O O O O O O Si O O Si O O O O O Hf O O Hf O O O O O Hf Hf Hf O Hf O O O O Hf O O O Hf O O Hf Hf O O O O O O O Hf O O O Hf Hf Hf O O O O O O O O Hf O O O Hf Hf Hf O Hf O Hf O O Hf O O O O Hf Hf Hf O O O O Nb Li O O O O O O O Nb Nb Nb Li O Li O Li O", "tags": "01011101001011010000100101111100011100000000010100001111011111011111100021121221221111222221221111221121121221112112212122112112122221121122122111111111111111111111", "positions_angstrom": [[8.918, 8.432, 8.561], [3.519, 10.355, 12.804], [9.775, 1.052, 7.327], [7.428, 10.109, 10.753], [9.909, 8.747, 11.132], [5.232, 0.897, 11.181], [4.837, 8.443, 8.159], [8.183, 5.17, 14.27], [6.283, 1.078, 8.775], [0.777, 1.049, 6.74], [6.956, 8.74, 11.54], [5.702, 6.305, 5.73], [10.088, 6.492, 10.042], [4.601, 6.485, 10.065], [7.134, 6.383, 6.603], [3.651, 0.545, 14.305], [3.78, 4.45, 5.475], [2.109, 9.531, 5.615], [1.842, 8.138, 6.456], [5.511, 2.351, 8.129], [4.159, 7.453, 17.435], [2.535, 3.349, 7.429], [4.111, 5.93, 6.126], [8.608, 3.412, 10.602], [6.579, 3.515, 7.906], [3.509, 2.18, 14.117], [0.361, 1.544, 10.161], [0.979, 9.146, 13.25], [10.482, 9.831, 12.206], [9.132, 7.743, 10.027], [4.159, 5.885, 7.75], [8.142, 3.76, 7.628], [2.794, 3.078, 8.998], [9.222, 1.271, 14.104], [1.946, 5.674, 12.951], [7.742, 3.966, 13.242], [8.94, 2.442, 7.028], [2.239, 0.499, 6.313], [9.228, 8.556, 6.97], [8.087, 7.658, 6.201], [5.133, 6.892, 8.593], [8.111, 5.044, 6.603], [3.501, 2.99, 6.164], [4.367, 2.756, 9.198], [4.866, 2.257, 6.655], [10.137, 2.862, 10.795], [2.849, 6.98, 5.807], [6.179, 3.762, 13.474], [3.508, 9.333, 8.488], [3.264, 0.193, 7.594], [6.653, 6.576, 8.145], [2.259, 8.384, 8.025], [7.618, 7.564, 10.645], [2.285, 6.243, 11.43], [0.27, 1.627, 14.374], [4.323, 10.062, 11.433], [0.204, 7.961, 6.513], [2.57, 4.53, 9.713], [7.53, 2.226, 10.707], [3.379, 8.22, 15.32], [5.33, 8.79, 11.555], [0.684, 0.476, 11.295], [8.663, 4.085, 9.139], [6.632, 0.944, 10.365], [3.444, 9.743, 10.068], [8.225, 4.452, 11.762], [3.54, 5.437, 10.718], [1.791, 2.005, 9.583], [8.506, 2.573, 13.515], [9.102, 10.183, 6.718], [2.8, 1.732, 5.382], [9.939, 0.973, 8.947], [10.73, 7.574, 23.143], [3.273, 6.114, 13.794], [1.566, 2.555, 16.69], [7.229, 2.326, 23.145], [2.486, 2.237, 18.967], [1.982, 3.619, 23.517], [3.73, 0.851, 21.756], [8.877, 10.208, 19.947], [10.728, 8.826, 21.559], [3.73, 2.325, 23.143], [1.856, 0.711, 17.522], [10.043, 6.115, 15.027], [2.911, 4.34, 15.435], [4.254, 4.133, 13.751], [8.98, 1.18, 23.569], [3.73, 6.102, 21.757], [7.231, 6.101, 21.757], [8.978, 8.869, 23.517], [8.98, 4.989, 22.044], [0.15, 4.221, 15.116], [10.73, 6.103, 21.753], [1.978, 1.178, 23.567], [7.977, 9.085, 14.853], [5.412, 5.006, 19.924], [5.855, 7.581, 19.336], [10.623, 9.446, 19.238], [3.73, 7.575, 23.144], [5.479, 1.179, 23.569], [9.754, 8.19, 15.113], [4.281, 4.523, 11.777], [10.729, 0.852, 21.757], [2.358, 0.185, 15.301], [3.433, 5.236, 17.68], [5.48, 6.429, 23.569], [1.416, 8.78, 15.263], [7.229, 8.824, 21.561], [10.729, 3.576, 21.563], [8.637, 4.8, 19.961], [4.207, 6.392, 19.339], [5.061, 9.233, 16.628], [7.231, 7.574, 23.144], [2.309, 5.325, 19.904], [5.44, 2.474, 19.323], [5.475, 3.62, 23.518], [8.976, 3.621, 23.519], [1.102, 9.242, 17.205], [7.23, 0.852, 21.757], [1.98, 10.166, 19.78], [8.982, 6.428, 23.569], [5.48, -0.262, 22.044], [8.002, 2.412, 18.638], [10.543, 0.722, 18.318], [3.729, 3.575, 21.559], [1.93, 4.126, 18.409], [7.102, 9.08, 19.397], [1.978, -0.261, 22.042], [3.86, 0.145, 17.778], [5.479, 4.989, 22.045], [5.479, 8.869, 23.517], [8.978, -0.26, 22.044], [7.229, 3.574, 21.561], [9.183, 7.87, 18.87], [4.068, 1.091, 19.57], [1.978, 8.87, 23.515], [7.085, 4.999, 17.958], [5.555, -0.221, 19.991], [3.73, 8.824, 21.56], [10.73, 2.325, 23.145], [9.06, 5.939, 18.433], [1.979, 4.989, 22.045], [1.978, 6.429, 23.569], [6.712, 9.916, 17.599], [9.247, 0.057, 13.0], [1.422, 6.683, 15.799], [6.969, 3.605, 19.472], [7.544, 1.325, 17.007], [5.185, 5.431, 15.395], [6.509, 8.162, 15.68], [8.396, 0.545, 15.307], [7.459, 8.61, 13.048], [4.98, 0.045, 15.062], [7.11, 3.218, 16.024], [1.961, 4.048, 13.059], [6.985, 4.943, 16.009], [1.504, 3.048, 14.869], [3.407, 6.328, 15.952], [0.65, 5.1, 9.932], [8.611, 6.111, 16.451], [9.428, 1.569, 19.479], [0.488, 6.296, 13.212], [0.582, 7.244, 11.502], [10.723, 5.024, 17.978]]}, "run_times": ["melt and quench of 2 cells with the learned potential PET-MAD, 64 runs (164 atoms): 2,127 to 5,883 s each on 4 vCPUs (AMD EPYC, Intel Xeon).", "r²SCAN relaxation, 125 runs (164 atoms): 100 to 627 s each on 16 vCPUs (AMD EPYC, Intel Xeon).", "HSE06 single point, 4 runs (164 atoms): 667 to 823 s each on 16 vCPUs (AMD EPYC, Intel Xeon)."]}